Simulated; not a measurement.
{"series": "Core levels of Si₀.₅Ge₀.₅(100)", "what_changes": "how the surface is ended", "about": "These values are gathered from the members' own records, and the series may have further members that aren't given here. A pair of members is compared in the methods that have both. The methods disagree on it if two put it in opposite orders, each by more than any stated margin, and it's otherwise too close to tell if one is within that margin. Signs are counted likewise. A percentage is null where the mean size is within the margin. Agreement between methods doesn't show that they're right.", "quantities": [{"quantity": "shift from the substrate's own line, of a top atom of the substrate's cation, metal or semiconductor, in eV", "methods_and_checks": ["Plane-wave PAW DFT in VASP 6.6.1, as the difference of total energies with and without a core hole, corrected on a surface for the hole's periodic images. Each functional takes the same structure, which r²SCAN+rVV10 in our DFT code relaxed, mostly from a learned potential's proposal. Each element's binding energies are tied to one measured line, so the functionals' agreement on their size shows little, and it's their changes between members that test them. The runs have a frozen core, and on our test molecules r²SCAN's 2p shifts of Al, Si, P and S were on average 6 to 7% larger than all-electron PySCF's, by up to 0.6 eV, and some metals' were off by as large a share or more. A small shift whose initial- and final-state parts nearly cancel can be off by a larger one. A member with unlike atoms of an element gives the sort that its note names. Unless the quantity names an element, that atom can be of another element from one member to the next, as the one that binds comes first. Outside metals each face has its own zero, its vacuum level, so a change of binding energy between faces includes that of their potentials, and spectra wouldn't show it as it stands. Members can differ in their site and coverage, and their own records have the known errors."], "members": [{"member": "bare Si₀.₅Ge₀.₅(100), with buckled dimers (p(2×2))", "note": "3d5/2 of Ge bonded to Si and 2 Ge", "r²SCAN": -0.52, "HSE06": -0.47, "PBEsol": -0.45}, {"member": "Si₀.₅Ge₀.₅(100)-(2×1), with one Cl on each dimer atom", "note": "2p3/2 of Si bonded to Cl and 3 Ge", "r²SCAN": 0.81, "HSE06": 0.8, "PBEsol": 0.73}, {"member": "Si₀.₅Ge₀.₅(100)-(2×1), with one H on each dimer atom", "note": "3d5/2 of Ge bonded to H, 2 Ge and Si", "r²SCAN": 0.22, "HSE06": 0.22, "PBEsol": 0.2}, {"member": "Si₀.₅Ge₀.₅(100), with OH on each dimer's Si and H on its Ge, on alternate sides of the row", "note": "2p3/2 of Si bonded to O and 3 Ge", "r²SCAN": 0.93, "HSE06": 0.91, "PBEsol": 0.83}], "agreement": {"margin": 0.1, "all methods": {"on_each_member's_sign": {"agree": 4, "disagree": 0}, "on_each_pair's_order": {"agree": 5, "disagree": 0, "too_close_to_tell": 1}}, "HSE06 against r²SCAN": {"on_each_member's_sign": {"agree": 4, "disagree": 0}, "on_each_pair's_order": {"agree": 6, "disagree": 0}, "mean_difference": 0.005, "mean_absolute_difference_as_percent_of_the_mean_size": 3.2, "mean_absolute_difference_in_changes_between_members_as_percent_of_their_mean_size": 4.5}, "PBEsol against r²SCAN": {"on_each_member's_sign": {"agree": 4, "disagree": 0}, "on_each_pair's_order": {"agree": 5, "disagree": 0, "too_close_to_tell": 1}, "mean_difference": -0.0325, "mean_absolute_difference_as_percent_of_the_mean_size": 10.9, "mean_absolute_difference_in_changes_between_members_as_percent_of_their_mean_size": 11.5}}}]}